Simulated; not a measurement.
{"formula": "ScZr11", "space_group": "P6/mmm", "property": "Bader charges", "method": {"name": "r²SCAN, with Bader's analysis of the density", "program": "our DFT code", "known_error": "In our tests on over 100 crystals, our DFT code's and VASP's mean charges of an element differed by 0.01 e in the median, and by about 0.3 e at most, in perchlorates, where our DFT code's match a calculation with all the electrons."}, "notes": ["Sites are numbered by element in the order of the structure's list, and are given only where an element's atoms differ by 0.05 e or more.", "A Bader charge is not an oxidation state: in a salt it's usually smaller, and in an alloy it also counts how the atoms share the space.", "Our own script averages the atoms' charges, and gives any maximum of the density on a bond between two like atoms of a non-metal or metalloid to those atoms.", "Electrons between the atoms, as in an electride, count as an atom's unless the density has a maximum there."], "values": {"mean_charges_e": {"Sc": 1.28, "Zr": -0.12}, "charges_of_unlike_sites_e": {"Zr1": -0.59, "Zr2": 0.27, "Zr3": -0.15}, "mean_basin_volumes_Å3": {"Sc": 14.2, "Zr": 24.2}}, "structure": {"cell": {"a": 10.136, "c": 3.154}, "sites": [["Sc", "1a", 0, 0, 0], ["Zr", "2c", "1/3", "2/3", 0], ["Zr", "3f", 0.5, 0, 0], ["Zr", "6m", 0.1723, 0.3446, 0.5]], "relaxed_in": "r²SCAN", "starting_structure": "a calculated one from the Alexandria database"}, "ground_state": {"method": "r²SCAN", "program": "our DFT code", "energy_above_hull_meV_per_atom": 60, "magnetic_order": "none"}, "run_times": {"this_property": ["Our DFT code, r²SCAN single point with Bader charges (12 atoms, 400 k-points): 48 s on 4 vCPUs (AMD EPYC)."]}}